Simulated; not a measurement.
{"material": "amorphous Ti₃₆Ge₃₁Hf₂₆La₇ oxide", "nominal_atomic_percent": {"Ge": 10.46, "Hf": 8.77, "La": 2.36, "O": 66.27, "Ti": 12.14}, "how_its_cells_were_made": "The learned potential PET-MAD-S 1.6 cooled 6 melts of about 100 atoms (starting temperature 3700 to 4200 K) at 81 to 93 K/ps, with its pressure corrected to DFT's, to 45% of their starting temperature, and then to 300 K in a few ps. VASP, in r²SCAN+rVV10 without spin, then relaxed each glass's atoms and volume at 0 K. Springs kept the hot anions from pairing. So fast a quench leaves more disorder than a real glass has, and the composition may really crystallise or unmix.", "cell": "Number 2 of 6. One cell's values scatter about the glass's.", "atoms_in_the_cell": {"Ge": 11, "Hf": 9, "La": 2, "O": 67, "Ti": 12}, "structure": {"method": "A learned potential's quench, last relaxed in r²SCAN+rVV10 by our DFT code.", "cubic_cell_side_angstrom": 10.952, "positions_angstrom": {"Ge": [[0.65, 9.15, 2.38], [7.22, 3.52, 2.26], [9.42, 0.36, 2.6], [5.35, 9.1, 5.05], [3.86, 10.81, 7.25], [5.02, 1.35, 2.22], [5.59, 5.12, 5.6], [4.75, 2.52, 10.19], [0.71, 5.28, 9.54], [9.88, 7.24, 3.94], [0.18, 8.59, 6.51]], "Hf": [[9.41, 10.35, 9.0], [10.15, 2.77, 8.15], [7.59, 1.5, 10.72], [5.89, 5.66, 0.12], [1.51, 1.01, 9.56], [3.92, 6.07, 8.41], [8.6, 7.95, 1.19], [2.68, 6.8, 0.86], [1.69, 1.43, 1.87]], "La": [[10.45, 4.01, 1.38], [8.67, 4.13, 5.47]], "O": [[10.47, 4.03, 9.77], [6.07, 5.57, 8.98], [0.66, 10.16, 5.88], [7.3, 5.61, 6.86], [7.65, 6.56, 0.22], [10.61, 1.61, 2.43], [6.56, 5.88, 4.34], [1.56, 10.56, 2.69], [3.93, 9.64, 5.91], [6.98, 9.06, 1.51], [9.26, 1.5, 9.67], [9.99, 2.22, 6.06], [1.23, 7.21, 6.55], [4.37, 4.76, 4.35], [6.28, 2.51, 9.26], [0.32, 10.37, 10.12], [6.16, 4.91, 2.06], [9.94, 9.74, 1.97], [2.01, 5.33, 8.35], [4.81, 6.36, 6.58], [2.2, 8.12, 9.89], [5.07, 9.55, 10.66], [8.23, 3.38, 7.86], [2.65, 0.23, 0.25], [3.42, 1.99, 9.27], [8.1, 0.81, 1.57], [3.29, 5.7, 2.43], [1.38, 5.36, 0.24], [6.16, 3.54, 6.15], [10.72, 6.72, 9.48], [9.2, 10.94, 4.34], [4.74, 3.97, 0.11], [8.68, 3.75, 3.14], [9.69, 6.54, 2.27], [6.57, 10.29, 4.63], [2.8, 10.42, 8.6], [5.18, 7.06, 1.45], [9.42, 8.8, 10.5], [9.6, 8.18, 5.71], [3.51, 2.12, 2.47], [1.0, 2.17, 0.16], [7.79, 3.41, 0.59], [10.14, 5.8, 4.94], [1.31, 2.64, 8.22], [7.58, 8.43, 8.48], [6.26, 2.29, 3.04], [1.5, 5.71, 4.25], [0.83, 8.01, 1.04], [3.28, 8.75, 1.24], [7.48, 10.64, 9.79], [6.64, 8.29, 6.01], [8.4, 8.27, 3.64], [4.95, 8.1, 3.65], [4.33, 4.1, 7.97], [10.62, 4.55, 7.07], [10.78, 0.72, 7.97], [10.71, 8.92, 8.18], [5.48, 1.37, 0.46], [5.49, 10.73, 7.92], [1.37, 3.43, 2.73], [3.44, 1.43, 6.61], [2.22, 3.97, 5.87], [4.89, 10.63, 2.58], [0.45, 8.17, 3.81], [4.0, 6.32, 10.38], [5.09, 7.96, 8.46], [8.8, 10.45, 6.85]], "Ti": [[0.3, 8.38, 10.01], [6.55, 3.96, 7.96], [6.13, 9.51, 9.1], [2.89, 3.01, 7.36], [3.21, 9.6, 10.53], [10.22, 0.42, 6.12], [6.62, 7.19, 7.58], [5.13, 6.14, 3.12], [0.86, 5.47, 6.05], [2.52, 4.42, 3.77], [8.15, 9.45, 5.11], [5.24, 9.03, 1.75]]}}, "density": {"method": "The volume that VASP's r²SCAN+rVV10 gave after the learned potential's quench.", "known_error": "It was 4% from the measured density (root mean square) in 45 oxide glasses and dense films.", "g_per_cm3": 5.47}, "thermal_conductivity": {"method": "Calculated by the harmonic theory of Allen and Feldman, in r²SCAN+rVV10 without spin, by our plane-wave PAW DFT code. That relaxed the cell's atoms again at its volume, to 0.003 eV/Å, and found its force constants by perturbation theory, at 500 eV and Γ. They were interpolated to 4×4×4 wavevectors, with the long-ranged forces of the Born charges. A mode's diffusivity sums its couplings to the others by the heat flux, and we gave that sum's delta function a Gaussian's standard deviation of 1.1 meV, which is four spacings of the lower half of the modes. The modes have Bose–Einstein statistics, and the structure is frozen at every temperature. Anharmonicity, the long free paths of sound waves, any electrons' heat and a film's interfaces are left out.", "known_error": "It usually reads low, and it failed its check on films. For about 55 bulk oxide glasses at room temperature, it gave a median 0.8 of the measured value, and 0.65 to 1.1 for eight in ten. About a quarter of those were measured as diffusivities, which we multiplied by our own heat capacities. For 19 oxide and nitride films the median was 0.8 too, but that range was 0.5 to 1.6, and it predicted the changes between one laboratory's films no better than assuming none. In–Zn and In–Ga–Zn oxides read 0.45 to 0.75, and no oxide of Hf or Zr could be checked. Other temperatures are nearly unchecked, and the cold values can be much lower still, as Si₃N₄'s was at 100 K.", "at_300_k_w_per_m_k": 0.729, "along_x_y_and_z_at_300_k_w_per_m_k": [0.702, 0.779, 0.707], "by_temperature_w_per_m_k": {"100 K": 0.358, "150 K": 0.495, "200 K": 0.597, "250 K": 0.673, "300 K": 0.729, "400 K": 0.803, "500 K": 0.846, "600 K": 0.872}}, "dielectric_response": {"method": "Perturbation theory in r²SCAN+rVV10 by our DFT code, on a shifted 2×2×2 mesh, with the ions' part from the harmonic modes at Γ. One soft mode can dominate that part in a cell.", "known_error": "These weren't themselves checked against measurements. In 356 oxide cells both constants were a median 2% above those of a method in VASP, whose static constant erred by about 25% against measured oxides. That one was 1.6 to 1.8 times too high for five of nine films with much La or Zr, and only 0.4 to 0.6 of the four highest measured constants, those of Nb₂O₅, SrTa₂O₆, LaLuO₃ and a bismuth borate.", "electronic_dielectric_constant": 4.05, "static_dielectric_constant": 18.8, "mean_born_charges_e": {"Ge": 3.65, "Hf": 5.05, "La": 4.42, "O": -2.24, "Ti": 4.65}}, "run_times": ["r²SCAN+rVV10 relaxation, perturbation theory with a field and Allen–Feldman sums in our DFT code (101 atoms): 666 s on 16 vCPUs (AMD EPYC)."]}